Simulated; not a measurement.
{"formula": "MgPdPt2O6", "space_group": "Cmmm", "property": "point defect", "of": {"defect": "Pt vacancy"}, "method": {"name": "HSE06 supercell at one k-point, with the atoms held where r²SCAN left them after a search in PBEsol, and corrected for its size", "program": "VASP 6.6.1, with our DFT code for the band gap and the permittivities, and pydefect 0.10.1 for the correction"}, "notes": ["Charges from +2 to −4 were calculated, in a supercell of 80 atoms whose images lie 9.5 Å apart. There, at one mean-value k-point, away from Γ, VASP relaxed 45 defect structures with PBEsol, and then, with r²SCAN, the best at each charge that the defect held. A relaxation stops, often at its first step in the second functional, once it is predicted to gain under 4 meV more in the first or 8 meV in the second, and that gain is counted. One that runs out of steps may have up to 50 meV left. The size correction (after Kumagai and Oba) uses a static permittivity of 11.5 to 13.6 by axis.", "At a charge of −2 or above, the vacancy's holes can bond the anions around it in many ways. So further starting structures brought those anions together, or moved one towards the empty site. The most promising new structures, if any, were also relaxed in r²SCAN, and count where it finds them clearly lower. A still lower one isn't ruled out.", "Each charge's spin was chosen at a k-point that splits degenerate levels, and in PBEsol unless another came close there, so a higher one may be the true one."], "caution": "Some of these results are doubtful; see the notes after them.", "structure": {"cell": {"a": 7.079, "b": 9.92, "c": 3.17}, "sites": [["Mg", "2a", 0, 0, 0], ["Pd", "2b", 0.5, 0, 0], ["Pt", "4f", 0.25, 0.25, 0.5], ["O", "4j", 0, 0.1482, 0.5], ["O", "8p", 0.2125, 0.3723, 0]], "relaxed_in": "r²SCAN", "starting_structure": "a calculated one from the Open Quantum Materials Database"}, "values": {"host_band_gap_eV": 2.17, "stable_charges": [0, -1, -2, -3, -4], "further_charges_may_be_stable": true, "transition_levels": [{"charges": "0/-1", "above_valence_band_eV": null, "below_conduction_band_eV": null}, {"charges": "-1/-2", "above_valence_band_eV": null, "below_conduction_band_eV": null}, {"charges": "-2/-3", "above_valence_band_eV": 1.3, "below_conduction_band_eV": 0.87}, {"charges": "-3/-4", "above_valence_band_eV": 1.42, "below_conduction_band_eV": 0.74}]}, "ground_state": {"method": "r²SCAN", "program": "our DFT code", "energy_above_hull_meV_per_atom": 0, "magnetic_order": "none"}, "notes_on_the_results": {"notes": ["VASP then ran HSE06 on five of the defect's structures and on the perfect cell, with the atoms held. Those are the states that were stable in r²SCAN or might become so, and the hybrid hasn't tested any other charge. The valence-band top is the perfect cell's highest level, moved by r²SCAN's step from its k-point to the true top, and the gap of 2.2 eV is HSE06's by our DFT code. These values leave out spin–orbit coupling, which hardly changes the ground state's gap.", "A carrier that is widely spread in r²SCAN isn't shown to be localised in the hybrid. In so small a cell its exchange with itself and the size correction then make its level too deep, so that isn't settled. In our tests such acceptors came out 0.15 to 0.35 eV deeper than measured.", "As the Fermi level rises through the gap, the defect's charge goes from 0 to −1, then −2, then −3, then −4. (0/−1) isn't settled: at a charge of 0, a further hole may well be held like the one before it, but this method can't show by how much. (−1/−2) isn't settled, and came out 0.53 eV above the valence-band top and 1.64 eV below the conduction-band bottom. (−2/−3) lies 1.30 eV above the valence-band top and 0.87 eV below the conduction-band bottom. (−3/−4) lies 1.42 eV above the valence-band top and 0.74 eV below the conduction-band bottom. It isn't known whether the defect can turn positive.", "Counting from the valence-band top, the study from r²SCAN's energies, in the same gap, has (0/−2) unsettled at 0.52 eV; (−2/−3) at 1.43 eV; (−3/−4) at 1.72 eV. Not all of that study's levels are settled.", "At a charge of −4, its 6 nearest O (at first 2.02 Å away) move about 0.15 Å outwards. At a charge of −3, with one unpaired electron and 64% of the atoms' spin on two O and one Pt, its 6 nearest O (at first 2.02 Å away) move about 0.15 Å outwards. At a charge of −2, with two unpaired electrons and 73% of the atoms' spin on four O and two Pt, its 6 nearest O (at first 2.02 Å away) move about 0.2 Å outwards. At a charge of −1, with one unpaired electron and 50% of the atoms' spin on three O, its 6 nearest O (at first 2.02 Å away) move about 0.2 Å outwards.", "At a charge of −1, HSE06 leaves a force of 1.0 eV/Å, net of any in the perfect cell, on an atom, so that state might gain up to some tenths of an eV by relaxing.", "These further numbers aren't settled. By HSE06's own states, at 0, −1, −2, −3 and −4, (0/−1) lies 0.63 eV inside the valence band.", "The study in r²SCAN has these doubts, which the hybrid hasn't tested. With the Fermi level at the valence-band top, Pd on Pt's site and a distant vacancy of Pd together cost 2.2 eV less, so there this vacancy may turn into such a pair.", "The charge −3 is stable by only 0.06 eV, which is within this method's error, so it may not be stable at all.", "The remaining notes are on the crystal's structure and ground state.", "In our tests on compounds of Rh, Ir, Pd, Pt or Au with oxygen or a halogen, so narrow a gap in r²SCAN was typically 45 to 65% narrower than HSE06's, which may itself be too wide."], "on_the_method": {"known_error": "This sort of defect wasn't checked systematically, but donors' levels deeper than 0.1 eV were 0.3 eV from measured ones on average, and anion vacancies' 0.5 eV."}}, "run_times": {"this_property": ["Our DFT code, r²SCAN single point (10 atoms, 105 k-points): 7 s on 4 vCPUs (AMD EPYC).", "Our DFT code, HSE06 single point with band energies (10 atoms, 150 k-points, bands at 5 k-points): 94 s on 16 vCPUs (AMD EPYC).", "Our DFT code, r²SCAN single point with band energies (10 atoms, 150 k-points, bands at 4 k-points): 8 s on 4 vCPUs (AMD EPYC).", "Our DFT code, r²SCAN DFPT Γ-point phonons, permittivity and Born charges with their ground state (10 atoms, 240 k-points, further k-points of its own for the field's response): 43 s on 16 vCPUs (AMD EPYC).", "pydefect, finite-size charge corrections, 48 runs: 2 to 5 s each on 4 vCPUs, summing to 1.9 min.", "Its runs, timed or not, include those on the perfect crystal, and the semilocal search for the defect's structures."]}}